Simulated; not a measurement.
{"formula": "La2Rh2Al", "space_group": "Immm", "property": "orbital make-up of the electronic states", "method": {"name": "r²SCAN, with Löwdin's projections of the states", "program": "our DFT code", "known_error": "In our tests on 61 crystals, our DFT code and VASP agreed within 0.05 eV on a centre and 1 point on a share nine times in ten, but another choice of orbitals often changes a share by 10 to 60% of itself, and typically moves a centre by 0.1 eV, or by 0.3 for an early metal's d and 0.7 for a metal's p."}, "notes": ["Our DFT code projects the states on free atoms' orbitals, made orthogonal by Löwdin's method, and our own script averages over energy, so counts and shares are approximate.", "A shell's centre is the mean energy of the middle 80% of its filled states, over all its element's atoms, and its marks are the means around their 10% and 90% points. Its count includes its share of the bonds, so a formally empty shell has one too.", "Energies are from the Fermi level, and states are counted down to −12 eV, or −17 for La 5d and Al 3p. A shell may have gaps between its marks, so its centre is a mean and needn't be a level. Weight in a distant band can pull a mark far out, and the centre too.", "Densities of states are of both spins, and are converged to about 5%, except beside narrow peaks and in dips. Those at the Fermi level are averaged over about 0.1 eV, so beside a steep edge they take in its tail.", "The rest of the states lies in shells that aren't named, such as most elements' outer s, or in no orbital, as between the atoms. Most metals' empty p shells aren't projected on, so their neighbours' counts and shares take in part of that weight.", "The d shell of La is wide enough to take in part of the neighbours' states, so its weight in the filled states and at the Fermi level can be too high.", "The f shell of La is empty in the free atom, so its count is mixed in from other states, and its weight in the filled states and at the Fermi level depends much on the projection."], "caution": "The crystal's structure or ground state is in some doubt; see the notes after the results.", "values": {"filled_shells": {"La 5d": {"electrons_per_atom": 2.1, "centre_eV": -2.27, "lower_mark_eV": -4.7, "upper_mark_eV": -0.3}, "La 4f": {"electrons_per_atom": 0.2, "centre_eV": -1.83, "lower_mark_eV": -3.3, "upper_mark_eV": -0.2}, "Rh 4d": {"electrons_per_atom": 8.4, "centre_eV": -2.44, "lower_mark_eV": -3.6, "upper_mark_eV": -1.3}, "Al 3p": {"electrons_per_atom": 1.9, "centre_eV": -2.52, "lower_mark_eV": -4.0, "upper_mark_eV": -0.3}}, "states_at_the_fermi_level_per_eV_per_atom": 0.67, "mean_states_per_eV_per_atom_in_ranges_from_the_fermi_level": {"−1.5 to 0 eV": 0.66, "−0.3 to 0 eV": 0.71, "0 to 0.3 eV": 0.6, "0 to 1.5 eV": 0.84}, "shares_at_the_fermi_level_percent": {"La 5d": 39, "Rh 4d": 24, "Al 3p": 20, "La 4f": 5, "the rest": 12}, "states_at_the_fermi_level_per_eV_per_atom_of_its_element": {"La 5d": 0.66, "La 4f": 0.086, "Rh 4d": 0.39, "Al 3p": 0.68}}, "structure": {"cell": {"a": 4.241, "b": 5.964, "c": 8.817}, "sites": [["La", "4i", 0, 0, 0.3022], ["Rh", "4g", 0, 0.2468, 0], ["Al", "2b", 0, 0.5, 0.5]], "relaxed_in": "r²SCAN", "starting_structure": "a calculated one from the Alexandria database"}, "ground_state": {"method": "r²SCAN", "program": "our DFT code", "energy_above_hull_meV_per_atom": 28, "magnetic_order": "none"}, "notes_on_the_results": {"notes": ["Within 1.5 eV of the Fermi level the density of states, per eV and atom and averaged over about 0.1 eV, is highest (1.31) at the upper end of that range. Within 1.5 eV of the Fermi level it is lowest (0.45) at −1.10 eV.", "The remaining notes are on the crystal's structure and ground state.", "Another structure of this formula, one from Alexandria in space group C2/c, lies 26 meV per atom below the crystal."]}, "run_times": {"this_property": ["Our DFT code, r²SCAN single point with density of states (5 atoms, 10×10×10 k-mesh, 19×19×19 k-mesh for the density of states): 26 s on 16 vCPUs (AMD EPYC)."]}}